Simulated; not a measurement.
{"material": "amorphous SiO₂/largely crystalline HfO₂ with an oxide layer of 75% Nb and 25% Ac", "family": "dipole layers between amorphous silica and largely crystalline hafnia", "design": {"dopant": "Ac", "codopant": "Nb", "share": 75}, "added_cations_1e14_per_cm2": {"Ac": 1.81, "Nb": 5.44}, "method": "Learned potentials made this structure. NEP89 quenched the two films, and PET-MAD relaxed them, and then, with every mass set to 25 u, melted the middle of the stack at 5000 K, held it at 3200 K for 4.5 ps, cooled it to 1400 K in 9 ps and then to 100 K, and relaxed it. r²SCAN at 500 eV (PAW, Γ point, dipole correction) then relaxed it for up to 12 steps, towards 0.12 eV/Å. Atoms tagged 0 stayed where the potentials put them, and those tagged 2 moved as one body. The undoped stacks' and crystalline oxides' values were calculated beforehand in the DFT code, with the same PAW files. A threshold shift is the vacuum step of a blank, which is the same stack with a layer of HfO₂, less this stack's.", "check_against_measurements": "This method missed its check: for six elements, differences between mean shifts were 0.32 V off, where 0.25 was allowed and predicting no change gives 0.44. That supports a large change's direction, and not its size. The other quantities are unchecked. No measured shift was compared for Ac. No measured shift was compared for Nb.", "limits": "There is no silicon channel, gate metal or fixed charge, and the layer was put at the interface by hand. The potentials have no explicit long-range electrostatics. PET-MAD's energies favour large dipoles more than r²SCAN's do, so it probably exaggerates differences between layers. The slab's free faces can set its gap. The melt's height is fixed by an assumed volume for each oxide, which the added thickness mostly repeats.", "note": "This is one small glass. Its step scatters from glass to glass by 0.6 to 1.2 V, depending on the layer, so only the mean of many is a prediction. A state's shares are as the DFT code divides it among the atoms, and another division would give other shares.", "zero_of_the_shifts": "The blank only adds HfO₂ to HfO₂, which should shift nothing, yet its vacuum step lies 0.26 ± 0.05 V from that of the stack with no layer, for an unknown cause. So the zero of these shifts is unsure by about that much, and those from the blank were mostly more negative than the measured ones. This layer's mean shift is negative from the blank and positive from the stack with no layer, so the calculation doesn't show which way it moves a threshold.", "threshold_shift_of_all_cells_V": {"mean": -0.181, "standard_error": 0.074, "cells": 128, "mean_from_the_stack_with_no_layer": 0.084}, "r2SCAN": {"vacuum_step_hafnia_less_silica_eV": -0.855, "slab_gap_eV": 3.019, "highest_filled_state_shares": {"O": 0.95, "Si": 0.0, "Hf": 0.05, "Nb": 0.0, "Ac": 0.0}, "lowest_empty_state_shares": {"O": 0.32, "Si": 0.0, "Hf": 0.04, "Nb": 0.64, "Ac": 0.0}, "threshold_shift_V": -0.646, "largest_force_left_eV_per_angstrom": 0.118, "dopants": {"Ac": {"effective_coordination_number": 5.97, "oxygen_bond_angstrom": 2.545, "share_of_its_oxygens_on_Si": 0.08, "share_of_its_oxygens_on_Hf": 0.92}, "Nb": {"effective_coordination_number": 4.68, "oxygen_bond_angstrom": 1.906, "share_of_its_oxygens_on_Si": 0.29, "share_of_its_oxygens_on_Hf": 0.5}}, "Si_O_Si_bridges": 44, "oxygens_on_one_Si": 8, "O_O_bonds": 0}, "structure_from_the_learned_potentials": {"cell_angstrom": [10.5, 10.5, 30.0], "elements": "O Si O O O O Si O O O Si O O O Si O O Si O Si O Si O O O Si O Si Si O Si Si O O O O Si O O O O O Si O O O O O Si Si Si Si O O O O O O O O Si O O Si Si Si O O Si O Si O O Hf O Hf Hf Hf Hf O Hf O Hf Hf O O Hf O Hf O Hf O Hf O O Hf O O O Hf O Hf O O O O O O O O O O Hf O O O O O O O O O O O Hf Hf Hf O Hf O O Hf O O O O Hf O Hf O Hf O O O O O Nb O O Nb O Nb O O O O O O O O O O O Nb Nb O Ac Nb O Ac", "tags": "01010000100110100100010101110100001000111101111011010101101111101001001111221122122112121211222211111221222112212122211112221221111212111222212111111111111111111111111111", "positions_angstrom": [[2.121, 7.28, 5.276], [6.604, 9.024, 9.927], [10.264, 1.556, 8.011], [4.594, 1.86, 14.596], [2.691, 8.242, 7.765], [8.355, 8.876, 6.83], [4.831, 10.38, 6.159], [0.05, 10.174, 6.05], [6.41, 10.436, 14.421], [6.27, 8.581, 8.398], [0.687, 0.964, 6.787], [9.99, 9.196, 10.762], [1.608, 2.651, 9.867], [10.127, 7.461, 5.647], [0.204, 7.803, 11.1], [0.096, 8.623, 8.063], [5.405, 4.219, 6.426], [5.874, 5.202, 10.09], [1.073, 3.748, 7.616], [0.381, 2.865, 8.77], [3.674, 9.359, 5.581], [9.657, 2.813, 11.098], [3.021, 3.514, 5.753], [7.265, 7.978, 11.02], [0.8, 4.905, 5.292], [5.252, 3.348, 14.451], [6.495, 3.24, 13.447], [4.934, 0.391, 13.913], [0.868, 6.426, 5.86], [6.112, 3.757, 10.827], [1.425, 3.586, 6.04], [3.498, 0.993, 8.382], [4.831, 1.484, 5.685], [4.603, 10.494, 7.752], [5.156, 9.346, 10.519], [6.742, 6.724, 6.668], [9.913, 8.779, 6.6], [4.023, 2.496, 7.984], [3.504, 0.808, 9.976], [2.784, 4.421, 11.542], [0.068, 7.57, 16.762], [8.361, 3.041, 11.943], [6.857, 8.356, 6.912], [4.902, 5.877, 11.233], [3.352, 6.672, 13.064], [9.696, 3.546, 9.642], [7.399, 5.753, 9.879], [1.055, 6.288, 7.478], [3.868, 5.306, 12.364], [7.077, 3.943, 12.149], [1.317, 7.613, 8.368], [7.974, 6.53, 11.17], [0.813, 2.128, 5.637], [9.571, 6.645, 11.205], [2.126, 0.716, 7.53], [4.903, 0.676, 12.311], [2.382, 1.939, 12.452], [6.137, 9.443, 5.916], [9.78, 1.234, 10.803], [1.299, 7.381, 9.963], [4.101, 10.371, 11.152], [0.381, 3.386, 12.001], [4.293, 4.435, 13.688], [5.452, 5.758, 7.039], [8.925, 10.377, 10.986], [3.242, 7.932, 6.248], [4.287, 6.706, 6.432], [2.883, 9.541, 11.811], [4.372, 2.923, 6.441], [5.309, 5.519, 8.646], [1.88, 3.094, 11.409], [7.482, 5.525, 12.388], [6.692, 4.436, 18.66], [7.888, 6.158, 19.059], [2.53, 3.541, 22.703], [4.28, 4.956, 23.189], [6.003, 8.792, 20.662], [9.501, 3.727, 20.577], [4.28, 10.203, 23.202], [6.035, 6.068, 22.909], [4.477, 1.365, 18.45], [9.529, 3.538, 22.707], [0.78, 4.953, 23.189], [2.301, 9.093, 20.409], [8.049, 1.865, 15.345], [2.53, 0.816, 22.906], [9.517, 8.705, 20.608], [4.279, 8.829, 24.674], [7.748, 0.725, 19.128], [7.776, 3.58, 24.662], [2.689, 9.282, 16.547], [3.808, 3.132, 18.016], [9.531, 2.287, 24.291], [2.529, 8.79, 22.719], [4.277, 3.584, 24.66], [0.781, 10.201, 23.202], [9.001, 1.949, 17.966], [7.677, 7.503, 20.572], [9.617, 10.191, 19.07], [0.867, 6.683, 18.568], [1.051, 2.609, 17.598], [7.782, 4.953, 23.192], [0.78, 6.388, 24.72], [7.803, 10.017, 20.983], [4.281, 1.144, 24.719], [6.027, 3.543, 22.705], [6.028, 8.791, 22.719], [1.36, 5.399, 16.845], [0.248, 2.152, 20.144], [0.781, 1.143, 24.721], [0.783, 3.582, 24.66], [5.805, 3.867, 15.883], [2.531, 7.534, 24.298], [4.556, 4.749, 20.995], [7.786, 6.387, 24.723], [9.53, 0.81, 22.911], [6.032, 0.816, 22.909], [0.648, 4.686, 21.137], [7.813, 4.868, 21.006], [9.021, 4.383, 16.371], [0.714, 10.048, 21.078], [9.532, 6.066, 22.905], [9.528, 8.787, 22.718], [4.28, 6.389, 24.718], [7.531, 3.064, 16.859], [7.779, 10.201, 23.204], [6.031, 2.291, 24.29], [6.882, 6.933, 17.502], [6.125, 3.553, 20.56], [4.829, 2.052, 20.302], [6.391, 1.781, 17.914], [2.531, 2.292, 24.288], [4.151, 9.633, 21.078], [2.529, 6.068, 22.904], [0.815, 7.599, 20.463], [9.04, 9.414, 15.275], [5.773, 8.689, 17.571], [7.781, 1.142, 24.724], [9.532, 7.534, 24.298], [0.781, 8.829, 24.674], [6.032, 7.536, 24.3], [2.142, 8.446, 18.413], [7.776, 8.828, 24.676], [2.358, 0.6, 19.087], [3.95, 9.633, 14.235], [5.923, 10.16, 19.175], [0.55, 1.099, 18.63], [9.361, 7.71, 18.782], [2.515, 5.69, 19.054], [9.572, 9.044, 17.129], [7.688, 10.246, 9.931], [8.291, 0.312, 14.329], [10.198, 1.001, 13.857], [0.936, 7.915, 12.523], [7.681, 9.593, 17.488], [8.286, 10.382, 12.474], [9.707, 5.1, 18.956], [7.836, 2.296, 20.424], [0.589, 10.234, 17.081], [5.161, 7.678, 19.239], [2.137, 0.667, 15.296], [1.847, 8.379, 14.971], [4.187, 7.807, 16.592], [1.345, 1.702, 14.089], [0.322, 3.989, 16.499], [4.335, 10.302, 17.107], [4.451, 5.523, 17.587], [2.608, 8.354, 13.314], [1.011, 3.412, 14.855], [2.578, 3.582, 20.232]]}, "structure_after_r2SCAN": {"cell_angstrom": [10.5, 10.5, 30.0], "elements": "O Si O O O O Si O O O Si O O O Si O O Si O Si O Si O O O Si O Si Si O Si Si O O O O Si O O O O O Si O O O O O Si Si Si Si O O O O O O O O Si O O Si Si Si O O Si O Si O O Hf O Hf Hf Hf Hf O Hf O Hf Hf O O Hf O Hf O Hf O Hf O O Hf O O O Hf O Hf O O O O O O O O O O Hf O O O O O O O O O O O Hf Hf Hf O Hf O O Hf O O O O Hf O Hf O Hf O O O O O Nb O O Nb O Nb O O O O O O O O O O O Nb Nb O Ac Nb O Ac", "tags": "01010000100110100100010101110100001000111101111011010101101111101001001111221122122112121211222211111221222112212122211112221221111212111222212111111111111111111111111111", "positions_angstrom": [[2.121, 7.28, 5.276], [6.558, 9.042, 9.941], [10.264, 1.556, 8.011], [4.423, 2.022, 14.555], [2.691, 8.242, 7.765], [8.355, 8.876, 6.83], [4.831, 10.38, 6.159], [0.05, 10.174, 6.05], [6.3, 10.667, 14.315], [6.27, 8.581, 8.398], [0.687, 0.964, 6.787], [9.98, 9.206, 10.705], [1.554, 2.746, 9.933], [10.127, 7.461, 5.647], [0.19, 7.822, 11.105], [0.096, 8.623, 8.063], [5.405, 4.219, 6.426], [5.788, 5.264, 10.125], [1.073, 3.748, 7.616], [0.381, 2.865, 8.77], [3.674, 9.359, 5.581], [9.525, 2.83, 11.057], [3.021, 3.514, 5.753], [7.198, 7.97, 11.016], [0.8, 4.905, 5.292], [5.074, 3.516, 14.41], [6.408, 3.347, 13.515], [4.807, 0.584, 13.836], [0.868, 6.426, 5.86], [5.939, 3.837, 10.902], [1.425, 3.586, 6.04], [3.498, 0.993, 8.382], [4.831, 1.484, 5.685], [4.603, 10.494, 7.752], [5.114, 9.4, 10.529], [6.742, 6.724, 6.668], [9.913, 8.779, 6.6], [4.023, 2.496, 7.984], [3.424, 0.823, 9.956], [2.543, 4.678, 11.554], [0.096, 8.548, 17.184], [8.175, 3.001, 11.845], [6.857, 8.356, 6.912], [4.773, 6.004, 11.185], [3.322, 6.853, 13.143], [9.625, 3.514, 9.58], [7.348, 5.73, 9.922], [1.055, 6.288, 7.478], [3.712, 5.508, 12.33], [6.972, 3.981, 12.171], [1.317, 7.613, 8.368], [7.94, 6.54, 11.184], [0.813, 2.128, 5.637], [9.534, 6.676, 11.198], [2.126, 0.716, 7.53], [4.784, 0.842, 12.231], [2.215, 2.201, 12.584], [6.137, 9.443, 5.916], [9.725, 1.246, 10.844], [1.28, 7.38, 9.964], [4.023, 10.411, 11.144], [0.179, 3.523, 11.976], [4.156, 4.53, 13.55], [5.452, 5.758, 7.039], [8.909, 10.361, 11.016], [3.242, 7.932, 6.248], [4.287, 6.706, 6.432], [2.794, 9.613, 11.805], [4.372, 2.923, 6.441], [5.309, 5.519, 8.646], [1.719, 3.288, 11.467], [7.451, 5.542, 12.409], [5.808, 5.385, 19.117], [7.147, 6.946, 19.311], [1.93, 4.344, 22.988], [3.68, 5.758, 23.474], [5.492, 9.58, 20.937], [8.887, 4.579, 20.849], [3.68, 11.005, 23.487], [5.434, 6.87, 23.194], [3.972, 2.019, 18.574], [8.929, 4.34, 22.992], [0.18, 5.755, 23.474], [1.759, 9.907, 20.726], [7.908, 1.962, 15.409], [1.93, 1.618, 23.191], [8.964, 9.425, 20.892], [3.679, 9.631, 24.959], [7.178, 1.532, 19.438], [7.176, 4.382, 24.947], [2.072, 9.63, 16.815], [3.205, 3.681, 18.005], [8.931, 3.089, 24.576], [1.929, 9.592, 23.004], [3.677, 4.386, 24.945], [0.181, 11.003, 23.487], [8.481, 2.501, 18.165], [7.21, 8.311, 20.86], [9.006, 10.879, 19.368], [0.386, 7.376, 18.877], [0.483, 3.354, 17.976], [7.182, 5.756, 23.477], [0.18, 7.19, 25.005], [7.212, 10.828, 21.282], [3.681, 1.947, 25.004], [5.427, 4.345, 22.99], [5.428, 9.593, 23.004], [0.682, 6.035, 16.927], [-0.454, 2.93, 20.412], [0.181, 1.945, 25.006], [0.183, 4.384, 24.945], [5.528, 4.111, 15.837], [1.93, 8.336, 24.583], [3.87, 5.486, 21.349], [7.186, 7.189, 25.008], [8.93, 1.612, 23.196], [5.432, 1.618, 23.194], [0.069, 5.493, 21.372], [7.18, 5.652, 21.332], [8.65, 4.665, 16.368], [0.109, 10.837, 21.352], [8.932, 6.868, 23.19], [8.928, 9.589, 23.002], [3.68, 7.191, 25.003], [7.262, 3.234, 16.709], [7.179, 11.003, 23.489], [5.431, 3.093, 24.574], [6.351, 7.591, 17.581], [5.482, 4.378, 20.874], [4.282, 2.837, 20.399], [5.903, 2.443, 18.02], [1.931, 3.094, 24.573], [3.626, 10.403, 21.333], [1.929, 6.87, 23.189], [0.212, 8.362, 20.712], [8.783, 9.648, 15.476], [5.242, 9.31, 17.798], [7.181, 1.944, 25.009], [8.932, 8.336, 24.583], [0.18, 9.631, 24.959], [5.432, 8.339, 24.585], [1.797, 9.124, 18.874], [7.176, 9.63, 24.961], [1.781, 1.361, 19.476], [3.864, 9.823, 14.175], [5.447, 10.844, 19.361], [-0.027, 1.797, 18.991], [8.804, 8.433, 18.901], [1.977, 6.279, 19.124], [9.059, 9.76, 17.453], [7.647, 10.258, 9.983], [8.185, 0.423, 14.324], [9.981, 1.323, 13.885], [0.886, 7.963, 12.54], [7.187, 10.237, 17.555], [8.353, 10.265, 12.536], [8.942, 5.883, 19.237], [7.222, 3.136, 20.599], [-0.044, 11.09, 17.368], [4.91, 8.307, 19.525], [1.814, 0.854, 15.394], [1.686, 8.664, 15.025], [3.653, 8.347, 16.883], [1.136, 1.988, 14.204], [-0.02, 4.468, 16.544], [3.657, 10.823, 17.44], [3.991, 5.978, 17.598], [2.506, 8.536, 13.413], [0.865, 3.674, 15.042], [1.991, 4.238, 20.489]]}, "run_times": ["melt and quench of 2 cells with the learned potential PET-MAD, 64 runs (170 atoms): 3,037 to 6,193 s each on 4 vCPUs (AMD EPYC, Intel Xeon).", "r²SCAN relaxation, 128 runs (170 atoms): 350 to 2,711 s each on 16 vCPUs (AMD EPYC, Intel Xeon).", "HSE06 single point, 4 runs (170 atoms): 1,071 to 3,193 s each on 16 vCPUs (AMD EPYC, Intel Xeon)."]}